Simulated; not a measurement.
{"formula": "RhSb2", "space_group": "P2_1/c", "property": "point defect", "of": {"defect": "O on Sb's site", "site": ["Sb", "4e", 0.1552, 0.1378, 0.8252]}, "method": {"name": "r²SCAN supercell at one k-point, searched from several starting structures in PBEsol, corrected for its size, and set against HSE06's band edges", "program": "VASP 6.6.1, with our DFT code for the band edges and the permittivity, and pydefect 0.10.1 for the correction", "known_error": "Twenty donors' levels were 0.15 eV from measured ones on average, but the seven deeper than 0.1 eV were 0.4 off and the worst 1.4; formation energies were 0.5 eV off for Schottky and Frenkel pairs, nearly all in halides, and a like calculation of neutral oxygen vacancies was 0.8 eV off; those tests had no host whose gap r²SCAN closes."}, "notes": ["O₂ is taken as no richer than at 1000 K and 1 bar, and all else is at 0 K."], "caution": "Some of these results are doubtful; see the notes after them.", "structure": {"cell": {"a": 6.661, "b": 6.606, "c": 6.738, "beta": 116.21}, "sites": [["Rh", "4e", 0.2288, -0.0001, 0.2133], ["Sb", "4e", 0.1552, 0.1378, 0.8252], ["Sb", "4e", 0.349, 0.6357, 0.1274]], "relaxed_in": "r²SCAN", "starting_structure": "a measured one from the Crystallography Open Database"}, "values": {"host_band_gap_eV": 0.12, "stable_charges": [1, -1], "further_charges_may_be_stable": true, "transition_levels": [{"charges": "+1/-1", "above_valence_band_eV": 0.02, "below_conduction_band_eV": 0.1}], "formation_energy_with_fermi_level_at_valence_band_top_eV": {"+1": 2.62, "-1": 2.67}, "formation_energy_with_fermi_level_in_mid_gap_eV": 2.61, "growth_for_these_energies": {"favours_the_defect": "most", "chemical_potentials_from_elements_at_0_K_eV": {"O": -2.03, "Sb": -0.47}, "in_equilibrium_with": ["solid RhSb from the Materials Project", "solid Sb₂O₃ from the Materials Project"]}}, "ground_state": {"method": "r²SCAN", "program": "our DFT code", "energy_above_hull_meV_per_atom": 0, "magnetic_order": "none"}, "notes_on_the_results": {"notes": ["Charges from +1 to −1 were calculated, in a supercell of 48 atoms whose images lie 9.7 Å apart. There, at one mean-value k-point, away from Γ, VASP relaxed twelve defect structures with PBEsol, and then, with r²SCAN, the best at each charge that the defect held. A relaxation stops, often at its first step in the second functional, once it is predicted to gain under 4 meV more in the first or 8 meV in the second, and that gain is counted. One that runs out of steps may have up to 50 meV left. The size correction (after Kumagai and Oba) uses a static permittivity of 32 to 35 by axis, from our DFT code's perturbation theory with r²SCAN. That functional gives this crystal a direct gap of only 0.18 eV, so the permittivity is a rough one, from a coarse k-mesh that avoids the points of high symmetry. Of two sites it is on the one that is lowest at a charge of +1, by 0.05 eV in PBEsol. Its other charges were started only there, and on another site its levels may differ.", "Aligned by the mean electrostatic potential, HSE06's valence-band top lies 0.16 eV below r²SCAN's, and its conduction-band bottom 0.11 eV below r²SCAN's, whose gap is 0.07 eV with the supercell's settings. Spin–orbit coupling is left out, and may narrow that gap by up to a few tenths of an eV. Unless it is said below, a deep level stays put while those edges move, so its depth changes by that edge's shift.", "The level (+1/−1) takes more than one electron at once, but there the charge 0 lies 0.02 eV higher by a hydrogen-like estimate, so near that a negative U isn't shown.", "At a charge of +1, it has 2 Rh at 2.18 to 2.21 Å and 1 Sb at 2.25 Å, where Sb had 3 Rh at 2.61 Å and 1 Sb at 2.87 Å (of which 1 Rh is now 3.26 Å away), and lies 0.5 Å off the site. At a charge of −1, it has 1 Sb at 2.00 Å and 1 Rh at 2.29 Å, where Sb had 3 Rh at 2.61 Å and 1 Sb at 2.87 Å (of which 2 Rh are now 3.33 Å away), and lies 0.7 Å off the site.", "The level (+1/−1) lies so near the valence-band top that the charge +1 may not be stable. The level (+1/−1) lies so near the conduction-band bottom that the charge −1 may not be stable. Only the nearest neighbours are listed, so longer bonds may be left out.", "The remaining notes are on the crystal's structure and ground state.", "In r²SCAN, a gap as narrow as this crystal's is often half the real one, or less."]}, "run_times": {"this_property": ["Our DFT code, r²SCAN single point, 2 runs (12 atoms): 11 s (32 k-points) and 26 s (144 k-points) on 4 vCPUs (AMD EPYC).", "Our DFT code, r²SCAN single point with band energies, 2 runs (12 atoms, 96 k-points): 9 s (bands at 56 k-points) and 18 s (bands at 155 k-points) on 16 vCPUs (AMD EPYC).", "Our DFT code, r²SCAN single point with band energies, 3 runs (12 atoms): from 13 s (72 k-points, bands at 4 k-points) to 20 s (96 k-points, bands at 20 k-points) on 4 vCPUs (AMD EPYC), summing to 51 s.", "Our DFT code, HSE06 single point with band energies, 3 runs (12 atoms, 64 k-points): from 4.1 min (bands at 5 k-points) to 5.5 min (bands at 7 k-points) on 16 vCPUs (AMD EPYC), summing to 14 min.", "Our DFT code, r²SCAN DFPT permittivity and Born charges with their ground state (12 atoms, 36 k-points): 4.1 min on 16 vCPUs (AMD EPYC).", "Our DFT code, r²SCAN DFPT Γ-point phonons with their ground state (12 atoms, 36 k-points): 15 min on 16 vCPUs (AMD EPYC).", "pydefect, finite-size charge corrections, 11 runs: 2 to 4 s each on 4 vCPUs, summing to 29 s.", "Its runs, timed or not, include those on the perfect crystal, and any on an element, but not those behind its hull of competing phases."]}}